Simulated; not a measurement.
{"formula": "TiNbPt2", "space_group": "Cmmm", "property": "magnetic moments under pressure", "method": {"name": "r²SCAN, from cells of slightly less and more volume with the shape and atoms relaxed, at 0 K", "program": "dft", "known_error": "In our tests of r²SCAN on three strongly magnetic metals, the net moment's fall with pressure was within 12% of the measured one in two of them, but three times too small in YFe₂, and in 29 crystals whose d ln m/d ln V was 1 or more, another meta-GGA found no magnetic order in half, and typically differed by a factor of two in the rest."}, "notes": ["The values leave out spin–orbit coupling.", "The remaining notes are on the crystal's structure and ground state.", "r²SCAN can give a metal moments that are too large, or that the real one lacks, and can choose the wrong order."], "structure": {"cell": {"a": 5.6, "b": 8.035, "c": 2.805}, "sites": [["Ti", "2a", 0, 0, 0], ["Nb", "2b", 0.5, 0, 0], ["Pt", "4f", 0.25, 0.25, 0.5]], "relaxed_in": "r²SCAN", "starting_structure": "a calculated one from the Alexandria database"}, "values": {"log_moment_slope_with_log_volume": 2.56, "hydrostatic_bulk_modulus_GPa": 225}, "ground_state": {"method": "r²SCAN", "program": "dft", "energy_above_hull_meV_per_atom": 31, "magnetic_order": "antiferromagnetic"}, "notes_on_the_results": {"notes": ["With 2% less and more volume (steps of 0.02 in ln V), and the shape and atoms relaxed, in the same magnetic order, the pressure changes by +4.70 and −4.29 GPa, which is a bulk modulus of 225 GPa. Each 1% of volume changes a by 0.39%, b by 0.26% and c by 0.35%.", "The integral of the spin density's size, which is 0.19 μB per atom, changes by −5.35% when squeezed and by +4.89% when stretched, so d ln m/d ln V is 2.56."]}, "run_times": {"this_property": ["r²SCAN relaxation in a fixed cell, 9 runs (8 atoms, 704 k-points, spin-polarised, 1 step): 21 to 58 s each on 16 vCPUs (Intel Xeon), summing to 6.2 min."]}}